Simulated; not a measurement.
{"formula": "Fe2RuSi", "space_group": "Pmmm", "property": "electric field gradients and quadrupole couplings", "method": {"name": "r²SCAN", "program": "dft", "known_error": "In our tests on 74 crystals, none a known magnet or with a U, 83 quadrupole couplings lay typically 10% from the measured ones, but small ones can be far off, and in four salts with nearly degenerate d orbitals Fe's Mössbauer splittings were mostly 1.6 to 3 times too large."}, "notes": ["The gradients are for atoms at rest. Vzz is the tensor's principal value of largest size. A coupling is the size of eQVzz/h, for the isotope's tabulated quadrupole moment Q (Stone, IAEA, INDC(NDS)-0833, 2021). A site's number counts its element's sites in the structure's order.", "The gradients are those of the magnetic state, whose order, uneven filling of the orbitals or slight distortion can give a site a gradient or an asymmetry that the structure's symmetry forbids. Where it makes a site's atoms differ, the largest is given. An NQR line leaves out the hyperfine field of that order, which would split it.", "The remaining notes are on the crystal's structure and ground state.", "r²SCAN puts the magnetic metals Cr, Fe and Co too low in energy beside many of their compounds, so one that has been made can seem unstable, most of all where that element is among its competing phases.", "r²SCAN can give a metal moments that are too large, or that the real one lacks, and can choose the wrong order."], "caution": "Some of these results are doubtful; see the notes after them.", "structure": {"cell": {"a": 2.926, "b": 3.965, "c": 4.169}, "sites": [["Fe", "1a", 0, 0, 0], ["Fe", "1f", 0.5, 0.5, 0], ["Ru", "1d", 0.5, 0, 0.5], ["Si", "1g", 0, 0.5, 0.5]], "relaxed_in": "r²SCAN", "starting_structure": "a calculated one from the Alexandria database"}, "values": {"sites": {"Fe1": {"Vzz_1e21_V_per_m2": -3.8, "asymmetry": 0.58}, "Fe2": {"Vzz_1e21_V_per_m2": -4.21, "asymmetry": 0.63}, "Ru": {"Vzz_1e21_V_per_m2": -3.19, "asymmetry": 0.04, "Vzz_axis": "along c", "isotope": "101Ru", "quadrupole_coupling_size_MHz": 35.4, "highest_NQR_line_MHz": 10.6}, "Si": {"Vzz_1e21_V_per_m2": -2.69, "asymmetry": 0.31}}}, "ground_state": {"method": "r²SCAN", "program": "dft", "energy_above_hull_meV_per_atom": 72, "magnetic_order": "antiferromagnetic"}, "notes_on_the_results": {"notes": ["By Löwdin's projections, Ru's d orbitals hold 7.59 electrons, and dxy + dx²−y² − (dxz + dyz)/2 − dz² is −0.03, with z along the axis of Vzz. These counts move charge from anions to cations, so they compare only between sites with like neighbours, and to about 0.03 electron. A positive imbalance makes Vzz more positive, but uneven p orbitals, which aren't counted, often outweigh it.", "At Fe1, Fe2 and Si, a coarser mesh of k-points may change the gradient by up to a quarter, or by 0.04 × 10²¹ V/m² where it is small.", "The remaining notes are on the crystal's structure and ground state.", "Another structure of this formula, one built by analogy in space group F-43m, lies 39 meV per atom below the crystal."]}, "run_times": {"this_property": ["r²SCAN single point with electric field gradients, 2 runs (8 atoms, spin-polarised): 21 s (1,920 k-points) and 52 s (3,920 k-points) on 16 vCPUs.", "r²SCAN single point (8 atoms, 864 k-points, spin-polarised): 23 s on 16 vCPUs (Intel Xeon).", "Together these used 26 vCPU-minutes."]}}